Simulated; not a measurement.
{"formula": "Fe3PdN", "space_group": "Pm-3m", "property": "relaxed structure and formation energy", "method": {"name": "r²SCAN", "program": "dft", "known_error": "On magnetic metals in our tests, it missed measured formation enthalpies by 0.08 eV per atom and volumes by 2% on average."}, "notes": ["A learned potential took the relaxation's first steps, and DFT finished it. No distortion of lower symmetry was looked for, except any that an order of spins or orbitals brings, so the crystal may be unstable against one.", "The hull is built from a list of measured and predicted phases of these elements, in the same method. Most of those were relaxed by a learned potential and then loosely by DFT, which in a few left the potential's cell as it was.", "In our tests the cohesive energies of 22 transition metals missed by 0.4 eV per atom on average, and a compound carries its elements' errors in proportion.", "The states at the Fermi level are averaged over about 0.1 eV.", "Our list of phases has no other structure of this formula, so none was compared.", "r²SCAN can give a metal moments that are too large, or that the real one lacks, and can choose the wrong order."], "values": {"formation_energy_eV_per_atom": -0.15, "energy_above_hull_meV_per_atom": 0, "cohesive_energy_eV_per_atom": 4.73, "band_gap_eV": 0.0, "states_at_fermi_level_per_eV_per_atom": 0.66, "unenhanced_sommerfeld_coefficient_mJ_per_K2_per_mol_of_atoms": 1.55, "density_g_per_cm3": 8.41, "volume_Å3_per_atom": 11.38, "magnetic_order": "ferromagnetic", "kind_of_order_is_decided_in_this_method": true, "net_moment_μB_per_formula_unit": 8.78, "dimensions_of_bonding": 3, "is_polar": false, "nearest_neighbours_Å": {"Fe–N": 1.92, "Fe–Pd": 2.72}, "neighbours": {"Fe": "2 N at 1.92 Å (180° apart), 8 Fe at 2.72 Å and 4 Pd at 2.72 Å", "Pd": "12 Fe at 2.72 Å [cuboctahedron]", "N": "6 Fe at 1.92 Å [NFe₆ octahedron]"}, "shortest_distances_of_other_pairs_Å": {"Pd–Pd": 3.85}, "lowest_mixture_of_other_formulas": [{"formula": "Fe8N", "space_group": "I4/mmm", "share_of_atoms": 0.386, "formation_energy_eV_per_atom": -0.06, "structure_is_from": "the Materials Project"}, {"formula": "FeN", "space_group": "F-43m", "share_of_atoms": 0.314, "formation_energy_eV_per_atom": -0.15, "structure_is_from": "the Materials Project"}, {"formula": "FePd2", "space_group": "I4/mmm", "share_of_atoms": 0.3, "formation_energy_eV_per_atom": -0.161, "structure_is_from": "Alexandria"}], "energy_above_that_mixture_meV_per_atom": -31}, "structure": {"cell": {"a": 3.846}, "sites": [["Fe", "3c", 0, 0.5, 0.5], ["Pd", "1a", 0, 0, 0], ["N", "1b", 0.5, 0.5, 0.5]], "relaxed_in": "r²SCAN", "before_relaxation": {"source": "a calculated one from the Materials Project", "space_group": "Pm-3m", "cell": {"a": 3.85}, "sites": [["Fe", "3c", 0, 0.5, 0.5], ["Pd", "1a", 0, 0, 0], ["N", "1b", 0.5, 0.5, 0.5]]}}, "notes_on_the_results": {"notes": ["The formation energy is relative to ferromagnetic bcc Fe, fcc Pd (ferromagnetic in r²SCAN, unlike the real metal; the moments lower it by about 10 meV per atom) and N₂ molecules.", "The relaxed crystal is itself among the listed phases, one from the Materials Project, and the Materials Project or the COD lists a sample in its space group."]}, "run_times": {"relaxation_and_ground_state": ["r²SCAN single point, 12 runs: from 4 s (5 atoms, 686 k-points, light settings) to 1.7 min (10 atoms, 810 k-points, spin-polarised) on 4 vCPUs (Intel Xeon), summing to 5.3 min.", "r²SCAN single point, 3 runs (spin-polarised): from 20 s (10 atoms, 9×9×9 k-mesh) to 51 s (20 atoms, 400 k-points) on 16 vCPUs, summing to 96 s.", "r²SCAN relaxation (5 atoms, 686 k-points, spin-polarised, 5 steps): 44 s on 4 vCPUs (Intel Xeon).", "r²SCAN relaxation, 3 runs (spin-polarised): from 51 s (10 atoms, 7×7×7 k-mesh, 8 steps) to 94 s (10 atoms, 384 k-points, 7 steps) on 16 vCPUs, summing to 3.5 min.", "r²SCAN single point with band energies (5 atoms, 1,458 k-points, bands at 140 k-points, spin-polarised): 37 s on 4 vCPUs (Intel Xeon).", "Together these used 1.8 vCPU-hours."]}}